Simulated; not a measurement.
{"formula": "TmTl", "space_group": "Pm-3m", "property": "relaxed structure and formation energy", "method": {"name": "r²SCAN", "program": "our DFT code", "known_error": "On compounds of trivalent lanthanides with 4f in the core in our tests, it missed measured volumes by 1.5% and five formation enthalpies by 0.1 eV per atom on average. Its competing phases and elements may have used one too. Put on one zero, their energies agreed within 0.13 meV per atom in nine of ten, but about one magnetic run in fifty ended in another state."}, "notes": ["A learned potential took the relaxation's first steps, and DFT finished it. No distortion of lower symmetry was looked for, except any that an order of spins or orbitals brings, so the crystal may be unstable against one.", "The values with spin–orbit coupling rest on a further run, with no atom moved. All the others leave it out. In our tests on six compounds, our DFT code and VASP differed by 0.01 eV per atom on average in the coupling's effect on the formation energy. The coupling's change in the states at the Fermi level is from a coarse mesh of k-points, which in our tests left it up to 0.06 per eV per atom off.", "The hull is built from a list of measured and predicted phases of these elements, in the same method. Most of those were relaxed by a learned potential and then loosely by DFT, which in a few left the potential's cell as it was.", "The states at the Fermi level are averaged over about 0.1 eV.", "A real form can lie above another if it is made at high pressure or temperature. DFT can also misrank two forms, as r²SCAN puts rutile above anatase, and hcp Co above bcc.", "Tm is calculated as trivalent, with its 4f electrons held in the core, so their moment and levels are left out. Its PAW file is pslibrary's, regenerated with an added f projector that was set by agreement with VASP.", "Its values with spin–orbit coupling are our DFT code's without it, plus the changes that VASP finds in r²SCAN, since our DFT code can't add it with our PAW files that hold 4f electrons in the core."], "structure": {"cell": {"a": 3.728}, "sites": [["Tm", "1a", 0, 0, 0], ["Tl", "1b", 0.5, 0.5, 0.5]], "relaxed_in": "r²SCAN", "before_relaxation": {"source": "a measured one from the Crystallography Open Database", "space_group": "Pm-3m", "cell": {"a": 3.711}, "sites": [["Tm", "1a", 0, 0, 0], ["Tl", "1b", 0.5, 0.5, 0.5]]}}, "values": {"formation_energy_eV_per_atom": -0.382, "energy_above_hull_meV_per_atom": 23, "band_gap_eV": 0.0, "states_at_fermi_level_per_eV_per_atom": 0.72, "unenhanced_sommerfeld_coefficient_mJ_per_K2_per_mol_of_atoms": 1.71, "density_g_per_cm3": 11.97, "volume_Å3_per_atom": 25.9, "magnetic_order_without_4f_moments": "none", "formation_energy_with_spin_orbit_eV_per_atom": -0.425, "band_gap_with_spin_orbit_eV": 0.0, "states_at_fermi_level_with_spin_orbit_per_eV_per_atom": 0.73, "dimensions_of_bonding": 3, "is_polar": false, "nearest_neighbours_Å": {"Tm–Tl": 3.23}, "neighbours": {"Tm": "8 Tl at 3.23 Å and 6 Tm at 3.73 Å", "Tl": "8 Tm at 3.23 Å and 6 Tl at 3.73 Å"}, "lowest_mixture_of_other_formulas": [{"formula": "Tm5Tl4", "space_group": "P6_3/mcm", "share_of_atoms": 0.692, "formation_energy_eV_per_atom": -0.422, "structure_is_by_analogy": true}, {"formula": "Tm3Tl5", "space_group": "Pnma", "share_of_atoms": 0.308, "formation_energy_eV_per_atom": -0.332, "structure_is_by_analogy": true}], "energy_above_that_mixture_meV_per_atom": 12}, "measured": ["Measured at an unlisted temperature: a = 3.711 Å (Iandelli and Palenzona, Journal of the Less-Common Metals 9, 1, 1965; COD 1527556). The relaxed volume is 1.4% larger.", "Measured: volume 24.72 Å³/atom (diffraction).", "Measured: volume 25.55 Å³/atom (diffraction)."], "notes_on_the_results": {"notes": ["The formation energy is relative to hcp Tm (with weak ferromagnetic 5d moments in r²SCAN; another order or stacking of that metal may lie slightly lower) and hcp Tl.", "The crystal lies 23 meV per atom above another structure of this formula, one built by analogy with a form of TmGa, in space group Cmcm. That structure has a formation energy of −0.405 eV per atom and 27.1 Å³ per atom, and is listed with 4 atoms in its primitive cell. On its own mesh of k-points, that structure's gap is zero in r²SCAN.", "The relaxed crystal is itself among the listed phases, one from the Materials Project, and the Materials Project or the COD lists a sample in its space group.", "Formation energies here have false steps from one lanthanide to the next. The energy above the hull mostly cancels these steps. These calculations overstate the lanthanides' contraction. In our r²SCAN tests against measured cells, insulators' volumes were typically 2% too large with Pr or Nd and 1 to 2% too small with Dy to Tm, against 0.5% too large with Y, La or Lu.", "No lower state came from starting with parallel or opposed spins. The first, coarse run had moments, which died in the relaxation.", "In r²SCAN the crystal came out without moments, but a metal with much Tm can have a lower state with weak 5d moments, as the element has. Its formation energy, and any height above the hull, would then be slightly too high."]}, "run_times": {"relaxation_and_ground_state": ["Our DFT code, r²SCAN single point, 9 runs: from 4 s (2 atoms, 1,024 k-points, light settings) to 9 s (4 atoms, 512 k-points, spin-polarised, light settings) on 4 vCPUs (AMD EPYC), summing to 56 s.", "Our DFT code, r²SCAN relaxation, 3 runs (2 atoms, 4 steps): from 10 s to 16 s (both of those: 13×13×13 k-mesh, spin-polarised) on 4 vCPUs (AMD EPYC), summing to 36 s.", "Our DFT code, r²SCAN single point with band energies (2 atoms, 864 k-points, bands at 146 k-points): 6 s on 4 vCPUs (AMD EPYC)."]}}